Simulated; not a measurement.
{"formula": "Fe6CoPt", "space_group": "R-3m", "property": "orbital make-up of the electronic states", "method": {"name": "r²SCAN, with Löwdin's projections of the states", "program": "our DFT code", "known_error": "In our tests on 61 crystals, our DFT code and VASP agreed within 0.05 eV on a centre and 1 point on a share nine times in ten, but another choice of orbitals often changes a share by 10 to 60% of itself, and typically moves a centre by 0.1 eV, or by 0.3 for an early metal's d and 0.7 for a metal's p."}, "notes": ["Our DFT code projects the states on free atoms' orbitals, made orthogonal by Löwdin's method, and our own script averages over energy, so counts and shares are approximate.", "A shell's centre is the mean energy of the middle 80% of its filled states, over all its element's atoms, and its marks are the means around their 10% and 90% points. Its count includes its share of the bonds, so a formally empty shell has one too.", "Energies are from the Fermi level, and states are counted down to −12 eV. A shell may have gaps between its marks, so its centre is a mean and needn't be a level. Weight in a distant band can pull a mark far out, and the centre too.", "Densities of states are of both spins, and are converged to about 5%, except beside narrow peaks and in dips. Those at the Fermi level are averaged over about 0.1 eV, so beside a steep edge they take in its tail.", "The rest of the states lies in shells that aren't named, such as most elements' outer s, or in no orbital, as between the atoms. Most metals' empty p shells aren't projected on, so their neighbours' counts and shares take in part of that weight.", "These states are calculated without spin–orbit coupling, which would split Pt 5d.", "The remaining notes are on the crystal's structure and ground state.", "r²SCAN puts the magnetic metals Cr, Fe and Co too low in energy beside many of their compounds, so one that has been made can seem unstable, most of all where that element is among its competing phases.", "r²SCAN can give a metal moments that are too large, or that the real one lacks, and can choose the wrong order."], "values": {"filled_shells": {"Fe 3d": {"electrons_per_atom": 6.7, "centre_eV": -2.76, "lower_mark_eV": -5.1, "upper_mark_eV": -0.9}, "Co 3d": {"electrons_per_atom": 7.8, "centre_eV": -2.76, "lower_mark_eV": -4.7, "upper_mark_eV": -1.3}, "Pt 5d": {"electrons_per_atom": 9.0, "centre_eV": -4.5, "lower_mark_eV": -6.1, "upper_mark_eV": -1.9}}, "states_at_the_fermi_level_per_eV_per_atom": 0.39, "mean_states_per_eV_per_atom_in_ranges_from_the_fermi_level": {"−1.5 to 0 eV": 0.96, "−0.3 to 0 eV": 0.39, "0 to 0.3 eV": 0.28, "0 to 1.5 eV": 0.74}, "shares_at_the_fermi_level_percent": {"Fe 3d": 59, "Co 3d": 13, "Pt 5d": 6, "the rest": 22}, "states_at_the_fermi_level_per_eV_per_atom_of_its_element": {"Fe 3d": 0.31, "Co 3d": 0.41, "Pt 5d": 0.19}}, "structure": {"cell": {"a": 4.105, "c": 20.119}, "sites": [["Fe", "6c", 0, 0, 0.1207], ["Fe", "6c", 0, 0, 0.2505], ["Fe", "6c", 0, 0, 0.3714], ["Co", "3a", 0, 0, 0], ["Pt", "3b", 0, 0, 0.5]], "relaxed_in": "r²SCAN", "starting_structure": "a calculated one from the Alexandria database"}, "ground_state": {"method": "r²SCAN", "program": "our DFT code", "energy_above_hull_meV_per_atom": 17, "magnetic_order": "ferromagnetic"}, "notes_on_the_results": {"notes": ["Within 1.5 eV of the Fermi level the density of states, per eV and atom and averaged over about 0.1 eV, is highest (1.52) at −1.05 eV. Within 1.5 eV of the Fermi level it is lowest (0.25) at +0.15 eV."]}, "run_times": {"this_property": ["Our DFT code, r²SCAN single point with density of states (8 atoms, 10×10×10 k-mesh, 19×19×19 k-mesh for the density of states, spin-polarised): 65 s on 16 vCPUs (AMD EPYC)."]}}